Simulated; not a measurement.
{"kind": "a ferroelectric domain wall in a random alloy", "material": "Al₀.₇₉₆B₀.₂₀₄N", "phase": "wurtzite (P6₃mc), whose non-polar parent has flat hexagonal layers. That phase is assumed, and needn't be the stable one, nor switch in practice", "condition": "on its own relaxed lattice", "wall": "180° wall on (10-10), the zigzag inversion boundary IDB*", "method": "Plane-wave PAW DFT at 0 K, with no applied field and no zero-point energy, in the DFT code, whose builds are named with the runs below. The main method is r²SCAN+rVV10, on whose forces the structures were relaxed. The periodic cell has 216 sites and two walls, and is 23 Å long. It holds one random arrangement (number 2), with the guests spread evenly over the planes, and its lattice is the single domain's, relaxed in the host's shape. The wall's energy is the mean of four walls, from two cells in which the domains have changed places, so that the alloy's local preference for either domain cancels. One wall was then put at four places, 2.6 Å apart, which climbing elastic bands join, with the wall held flat, so that all the rows of atoms in one plane reverse together. A wall that moves row by row meets lower barriers. The learned potential PET-MAD proposed starts and steps. It relaxed 6 shaken copies of each single domain, 11 of each place of the wall and several starting paths for each band, and DFT tried the lowest. A copy of a single domain in which a row had reversed wasn't counted, though in a rich alloy one can be lower. The values in r²SCAN, PBEsol, LDA and HSE06 are single points on the main method's structures, stretched as each one's lattice of the pure host is, which tend to agree better than separate relaxations would. In a rich alloy the pure host's stretch leaves the other methods under stress. The DFT code's energies are on a shifted 2×2×1 k-mesh, at a cutoff of 540 eV (510 in HSE06). Its search for lower electronic states was on for each of those points, which were closed shells, without spin.", "numerical_checks": "One arrangement in a small cell is only a sample. Along one series of AlScN the wall's energy strayed from a smooth trend by up to about 20%. Barriers hold only for the cell that is named, since in AlN eight lone defects' effects on one changed by 100% of their mean size, on average, in a cell of twice the area.", "series": ["The 180° wall on (10-10), the zigzag inversion boundary IDB*, in AlN alloyed with B, in arrangement 2, changing the share of its Al that is replaced", "The 180° wall on (10-10), the zigzag inversion boundary IDB*, in AlN with about 21% of its Al replaced, in arrangement 2, changing the guests"], "lab_check": "No measured barrier or binding energy was found, nor any directly measured wall energy, so those are unchecked. The main method met five of six marks on walls' structure and gap, which were set beforehand. At GaN's (10-10) wall one domain's Ga layers lie 7.5 pm along c from the other's N layers, against a measured 8 ± 1 (7% less), and the wall expands by 4.7 pm, against 0 ± 4, which is the miss (1.7% of the planes' spacing; Labat et al., doi:10.1021/acsnano.5b03857). That plane is lower than (11-20), as is seen. The gap there is unchanged within 0.4%, where luminescence suggests a fall of 0.55% (arXiv:1607.04036). That met its mark only barely, so small changes of a gap shouldn't be trusted. In GaN with 31% Sc, the steps between facing columns are 2% larger for the metals, and 15% smaller for N, than those imaged in a film that its authors modelled at that share (arXiv:2312.08645).", "wall_energy_mJ_per_m2": {"r²SCAN+rVV10": 214, "r²SCAN": 201, "PBEsol": 210, "LDA": 226, "HSE06": 201}, "mean_barrier_of_the_three_steps_in_both_directions_mJ_per_m2": {"r²SCAN+rVV10": 490, "r²SCAN": 486, "PBEsol": 477, "LDA": 507, "HSE06": 504}, "agreement": "The methods agree on the sign of the wall's energy, and span 11% of the largest value. The methods agree on the sign of the mean barrier to one step of the wall, and span 6% of the largest value.", "frame": "The wall lies in the xy plane, with the domain A above it and B below, and a step moves it upwards, so that B grows. From the non-polar parent, A's cations are shifted against its anions towards +x, and B's towards −x, and at a 90° wall both towards +z as well. A row is a line of atoms along x.", "steps": [{"band": 1, "cations_in_the_rows_that_reverse": {"B": 3, "Al": 9}, "barrier_upwards_and_downwards_eV": {"r²SCAN+rVV10": [2.076, 2.51], "r²SCAN": [2.068, 2.503], "PBEsol": [2.012, 2.442], "LDA": [2.111, 2.545], "HSE06": [2.117, 2.572]}}, {"band": 2, "cations_in_the_rows_that_reverse": {"Al": 9, "B": 3}, "barrier_upwards_and_downwards_eV": {"r²SCAN+rVV10": [2.335, 2.4], "r²SCAN": [2.307, 2.387], "PBEsol": [2.301, 2.347], "LDA": [2.413, 2.449], "HSE06": [2.401, 2.482]}}, {"band": 3, "cations_in_the_rows_that_reverse": {"B": 2, "Al": 10}, "barrier_upwards_and_downwards_eV": {"r²SCAN+rVV10": [3.362, 3.216], "r²SCAN": [3.338, 3.198], "PBEsol": [3.291, 3.17], "LDA": [3.44, 3.298], "HSE06": [3.458, 3.315]}}], "in_r²SCAN+rVV10": {"lattice_Å": {"a": 3.0, "c": 4.813}, "shift_between_the_domains_as_a_share_of_the_pure_host's": 0.973, "wall's_area_in_the_cell_Å2": 86.6, "pure_host's_wall_energy_mJ_per_m2": 257, "bonds_and_charges": {"about": "An ion's neighbours are the counter-ions within 1.27 times the mean of its three shortest bonds.", "in_a_single_domain": {"Al": {"ions_by_number_of_neighbours": {"4": 86}, "shortest_mean_longest_bond_Å": [1.808, 1.876, 1.972], "least_and_most_Bader_charge": [2.48, 2.51]}, "N": {"least_and_most_Bader_charge": [-2.51, -2.28]}, "B": {"ions_by_number_of_neighbours": {"4": 22}, "shortest_mean_longest_bond_Å": [1.546, 1.655, 1.759], "least_and_most_Bader_charge": [2.15, 2.23]}}, "within_2.9_Å_of_the_walls": {"Al": {"ions_by_number_of_neighbours": {"4": 38}, "shortest_mean_longest_bond_Å": [1.794, 1.873, 1.978], "least_and_most_Bader_charge": [2.48, 2.51]}, "N": {"least_and_most_Bader_charge": [-2.52, -2.29]}, "B": {"ions_by_number_of_neighbours": {"4": 10}, "shortest_mean_longest_bond_Å": [1.568, 1.645, 1.752], "least_and_most_Bader_charge": [2.18, 2.24]}}}}, "gap_on_the_k-mesh,_which_misses_Γ,_in_a_single_domain_and_with_the_walls_eV": {"r²SCAN+rVV10": [5.2, 5.15], "HSE06": [5.96, 5.92]}, "structure_in_r²SCAN+rVV10": {"about": "The atoms within 2.9 Å of the plane where the domains were joined, in Å.", "cell": [[9.626, 0.0, 0.0], [0.0, 8.999, 0.0], [0.026, 1.487, 23.431]], "atoms": ["B -0.416 6.077 -1.647", "N 2.697 6.023 -1.773", "Al -0.433 -0.057 -1.651", "N 2.707 -0.020 -1.726", "Al -0.346 2.959 -1.724", "N 2.573 3.022 -1.921", "Al 4.520 5.972 -1.709", "N 7.546 6.195 -1.590", "Al 4.538 0.036 -1.817", "N 7.287 0.011 -1.548", "Al 4.455 2.990 -1.754", "N 7.380 2.800 -1.629", "Al 2.122 7.482 -0.867", "N 0.215 7.351 -0.894", "Al 2.111 1.483 -0.918", "N 0.252 1.458 -0.832", "Al 2.053 4.552 -0.969", "N 0.081 4.662 -0.993", "B 6.788 7.584 -0.840", "N 5.199 7.520 -0.994", "B 6.765 1.454 -0.848", "N 5.148 1.498 -0.923", "Al 6.911 4.510 -0.858", "N 4.998 4.471 -0.745", "Al 0.402 7.506 0.980", "N 2.379 7.518 1.037", "Al 0.393 1.449 0.994", "N 2.325 1.349 0.976", "Al 0.308 4.583 0.872", "N 2.195 4.692 0.922", "Al 4.989 7.518 0.889", "N 6.923 7.546 0.727", "Al 5.082 1.516 0.919", "N 6.990 1.492 0.717", "B 5.166 4.493 0.888", "N 6.782 4.531 0.970", "B 2.792 9.001 1.840", "N -0.223 8.984 1.936", "Al 2.788 3.065 1.711", "N -0.225 3.029 1.689", "B 2.849 5.977 1.696", "N -0.303 6.028 1.741", "Al 7.522 9.006 1.666", "N 4.430 9.048 1.973", "Al 7.525 2.996 1.658", "N 4.645 3.176 1.648", "Al 7.491 6.060 1.665", "N 4.466 5.844 1.602"]}, "run_times": ["r²SCAN+rVV10 relaxation of the unit cell, with starts or steps proposed by the learned potential PET-MAD, and its Berry phases (4 atoms): 26 s on 8 vCPUs (AMD EPYC).", "r²SCAN+rVV10 relaxations and elastic bands of a clean wall in the DFT code, with starts or steps proposed by the learned potential PET-MAD (36 atoms): 259 s on 8 vCPUs (AMD EPYC).", "r²SCAN+rVV10 single points, with a search for lower electronic states (36 atoms): 39 s on 8 vCPUs (AMD EPYC).", "r²SCAN+rVV10 relaxations of the alloy's two single domains, in the DFT code, with starts or steps proposed by the learned potential PET-MAD (216 atoms): 215 s on 16 vCPUs (AMD EPYC).", "r²SCAN+rVV10 relaxations of the alloy with the wall at one place, in the DFT code, with starts or steps proposed by the learned potential PET-MAD, 5 runs (216 atoms): 152 to 250 s each on 16 vCPUs (AMD EPYC, Intel Xeon).", "r²SCAN+rVV10 elastic bands of one step of the wall, in the DFT code, with starts or steps proposed by the learned potential PET-MAD, 3 runs (216 atoms): 1,020 to 2,137 s each on 16 vCPUs (AMD EPYC).", "r²SCAN+rVV10 single points, with a search for lower electronic states (216 atoms): 235 s on 16 vCPUs (AMD EPYC).", "r²SCAN relaxation of the unit cell, with starts or steps proposed by the learned potential PET-MAD, and its Berry phases (4 atoms): 22 s on 8 vCPUs (AMD EPYC).", "r²SCAN single points, with a search for lower electronic states (216 atoms): 176 s on 16 vCPUs (AMD EPYC).", "PBEsol relaxation of the unit cell, with starts or steps proposed by the learned potential PET-MAD, and its Berry phases (4 atoms): 20 s on 8 vCPUs (AMD EPYC).", "PBEsol single points, with a search for lower electronic states (216 atoms): 213 s on 16 vCPUs (AMD EPYC).", "LDA relaxation of the unit cell, with starts or steps proposed by the learned potential PET-MAD, and its Berry phases (4 atoms): 17 s on 8 vCPUs (AMD EPYC).", "LDA single points, with a search for lower electronic states (216 atoms): 157 s on 16 vCPUs (AMD EPYC).", "HSE06 relaxation of the unit cell, with starts or steps proposed by the learned potential PET-MAD (4 atoms): 19 s on 8 vCPUs (AMD EPYC).", "HSE06 single points, with a search for lower electronic states (216 atoms): 114 s on one H200."]}